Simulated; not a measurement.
{"formula": "Th2N2Po", "space_group": "I4/mmm", "property": "relaxed structure and formation energy", "method": {"name": "r²SCAN", "program": "our DFT code", "known_error": "On compounds other than oxides and halides in our tests, it missed measured formation enthalpies by 0.06 eV per atom and volumes by 1.6% on average."}, "notes": ["A learned potential took the relaxation's first steps, and DFT finished it. No distortion of lower symmetry was looked for, except any that an order of spins or orbitals brings, so the crystal may be unstable against one.", "The values with spin–orbit coupling rest on a further run, with no atom moved. All the others leave it out. In our tests on ThN and ThTe, the coupling raised the formation energy by 0.01 eV per atom in our DFT code, but by 0.06 and 0.03 in VASP.", "The hull is built from a list of measured and predicted phases of these elements, in the same method. Most of those were relaxed by a learned potential and then loosely by DFT, which in a few left the potential's cell as it was.", "In our tests the cohesive energies of Th to Cm missed by up to 1 eV per atom.", "Without spin–orbit coupling, which lowers free atoms of Tl, Pb, Bi and Po, the cohesive energy is too high.", "The density takes Po's mass number as 209.", "Rough estimates, from structures that learned potentials relaxed, put some other structures of this formula higher, and DFT didn't calculate them.", "Nearly all the compounds of Po from which the hull is built are copies of like elements' compounds, so a missing competing phase is likelier than usual.", "Without spin–orbit coupling, the gap in r²SCAN of a compound of Pb, Bi or Po can be far wider than the real one, as it is in PbTe and Bi₂Te₃.", "With spin–orbit coupling a gap in r²SCAN is usually too narrow, so it needn't be nearer the real one than the gap without."], "structure": {"cell": {"a": 4.135, "c": 13.374}, "sites": [["Th", "4e", 0, 0, 0.3341], ["N", "4d", 0, 0.5, 0.25], ["Po", "2a", 0, 0, 0]], "relaxed_in": "r²SCAN", "before_relaxation": {"source": "a guess, made by putting other elements into another crystal's structure, with its cell estimated from like compounds, by learned potentials and a fit to DFT's volumes", "space_group": "I4/mmm", "cell": {"a": 4.126, "c": 13.411}, "sites": [["Th", "4e", 0, 0, 0.3345], ["N", "4d", 0, 0.5, 0.25], ["Po", "2a", 0, 0, 0]]}}, "values": {"formation_energy_eV_per_atom": -1.985, "energy_above_hull_meV_per_atom": 0, "cohesive_energy_eV_per_atom": 6.71, "band_gap_eV": 1.85, "gap_is_direct": true, "least_direct_gap_eV": 1.85, "density_g_per_cm3": 10.18, "volume_Å3_per_atom": 22.86, "magnetic_order": "none", "formation_energy_with_spin_orbit_eV_per_atom": -1.943, "band_gap_with_spin_orbit_eV": 1.17, "least_direct_gap_with_spin_orbit_eV": 1.2, "dimensions_of_bonding": 3, "is_polar": false, "nearest_neighbours_Å": {"Th–N": 2.35, "Th–Po": 3.67}, "neighbours": {"Th": "4 N at 2.35 Å, 4 Po at 3.67 Å and 4 Th at 3.69 Å", "N": "4 Th at 2.35 Å", "Po": "8 Th at 3.67 Å"}, "lowest_mixture_of_other_formulas": [{"formula": "Th3N4", "space_group": "R-3m", "share_of_atoms": 0.7, "formation_energy_eV_per_atom": -1.84, "structure_is_from": "the Materials Project"}, {"formula": "ThPo2", "space_group": "P-3m1", "share_of_atoms": 0.3, "formation_energy_eV_per_atom": -1.081, "structure_is_by_analogy": true}], "energy_above_that_mixture_meV_per_atom": -373}, "notes_on_the_results": {"notes": ["Through its 4 N, Th shares edges with 4 Th, and corners with 4 Th (Th–N–Th 123°). That count leaves out Po.", "The formation energy is relative to fcc Th, N₂ molecules and simple cubic Po.", "The relaxed crystal is itself among the listed phases, one built by analogy with a form of Th₂N₂Te.", "Polonium and thorium have no stable isotopes, so this crystal is radioactive.", "No moments survive from a start with parallel spins.", "The band gap is direct, at Γ. The valence bands are as high at a point near k = (0.17, 0, 0), to within 0.01 eV. Here k is in the reciprocal axes of the conventional cell."]}, "run_times": {"relaxation_and_ground_state": ["The learned potential PET-MAD, first guess at the structure, which DFT may not use (5 atoms): 17 s on 4 vCPUs (AMD EPYC).", "Our DFT code, r²SCAN single point, 3 runs (5 atoms): from 3 s (75 k-points) to 14 s (100 k-points, spin-polarised) on 4 vCPUs (Intel Xeon), summing to 27 s.", "Our DFT code, r²SCAN relaxation (5 atoms, 100 k-points, 8 steps): 29 s on 4 vCPUs (Intel Xeon).", "Our DFT code, r²SCAN single point with band energies, 2 runs (5 atoms, 72 k-points): 6 s (bands at 61 k-points) and 7 s (bands at 13 k-points) on 4 vCPUs (Intel Xeon).", "Our DFT code, r²SCAN+SOC single point with band energies (5 atoms, 75 k-points, bands at 8 k-points): 19 s on 4 vCPUs (Intel Xeon).", "Our DFT code, r²SCAN+SOC single point with band energies (5 atoms, 75 k-points, with a search for the band edges over many further k-points): 40 s on 16 vCPUs (Intel Xeon).", "Together these used 18 vCPU-minutes."]}}